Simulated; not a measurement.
{"material": "amorphous Dy₂Sr₂O₅ on GaN", "family": "amorphous insulators on GaN and silicon carbide", "design": {"channel": "GaN", "host": "Dy", "guest": "Sr", "share": 0.5, "nitrogen": 0}, "what": "one cell of amorphous Dy₂Sr₂O₅", "formula": "Dy22Sr22O55", "method": "Quenched from the melt with the learned potential PET-MAD, which also gave the vibrations, and relaxed with its cell in r²SCAN (our DFT code). The gap with vibrations is from one snapshot, so its difference from the gap at rest is noisy. A gap is at Γ. It passes over one filled level for every 20 anions, and up to as many empty ones that are spread over fewer than ten atoms. The optical permittivity is from r²SCAN in VASP.", "check_against_measurements": {"summary": "Barriers for holes were compared with 18 photoemission values from three groups, mostly of simple oxides on GaN. A change of insulator within one group's values was 0.63 eV off, against 1.03 eV for predicting no change, but among the metal oxides alone it was hardly better than predicting no change. Barriers for electrons failed the same check (1.6 eV off, no better than no change), and oxynitrides, the interface's own dipole and the other properties are unchecked.", "properties": {"barrier for holes": {"bar": "missed, with an error in a change of 0.63 eV, where 0.5 was allowed and predicting no change gives 1.03", "least_change_taken_as_resolved": "0.65 eV"}}, "failed": {"barrier for electrons": "an error in a change of 1.63 eV, against a bar of 0.50 and 1.60 for predicting no change"}}, "known_limit": "Against 12 measured cases on GaN and SiC, ten of this method's conduction edges were within about 0.8 eV, as often high as low. MgO's was about 3 eV too low, and that of an oxide of Al and Ti 1.5 eV too high. So a change in the barrier for electrons between insulators was no better than predicting none. Where our DFT code holds a lanthanide's 4f shell in the core, it uses pslibrary's PAW files with an added f projector. That projector was set by agreement with VASP, so a repeat in VASP isn't wholly independent.", "caveats": ["The learned potential treated Dy as Y. DFT has Dy with its 4f shell in the core, so the edges leave out any 4f levels.", "By our own rule, a cell is partly crystallised if its cations' strongest Bragg peak is over half a perfect crystal's. Glassy ones have 0.15 to 0.4 of it, and some lie between.", "The hybrid's gaps of these glasses can miss those of real films by about 2 eV either way. Silica's is 9.9 eV against a measured 8.9 (Afanas'ev and Stesmans, 2000), and MgO's barriers on GaN are 2.3 eV for holes and 0.1 for electrons, against a measured 1.2 and 2.8 (Supardan and colleagues, 2019)."], "quench_ps": 13.8, "partly_crystallised": false, "density_g_cm3": 6.041, "optical_permittivity_zz": 3.45, "gap_ev": {"r2scan": 3.072, "hse06": 4.035, "dielectric_dependent_pbe0": 5.098, "dielectric_dependent_pbe0_with_vibrations": 4.684}, "cations": {"Dy": {"anions_around": 5.5, "median_bond_angstrom": 2.247}, "Sr": {"anions_around": 5.636, "median_bond_angstrom": 2.538}}, "largest_force_left_ev_angstrom": 0.04, "structure_from_learned_potential": {"lattice_angstrom": [[12.125, 0.0, 0.0], [0.0, 12.125, 0.0], [0.0, 0.0, 12.125]], "sites_fractional": [["Dy", 0.0909, 0.7721, 0.3842], ["Dy", 0.9193, 0.4535, 0.7295], ["Dy", 0.4009, 0.4144, 0.2612], ["Sr", 0.6125, 0.0624, 0.9499], ["Sr", 0.2074, 0.1525, 0.9252], ["O", 0.1742, 0.9465, 0.8858], ["O", 0.7312, 0.9157, 0.0281], ["Dy", 0.2883, 0.6736, 0.5458], ["O", 0.6026, 0.2909, 0.4283], ["O", 0.427, 0.9794, 0.8076], ["O", 0.5932, 0.4565, 0.6395], ["O", 0.7864, 0.8651, 0.248], ["O", 0.2115, 0.1321, 0.6866], ["Dy", 0.3918, 0.0835, 0.2005], ["O", 0.4506, 0.2499, 0.1859], ["O", 0.6324, 0.117, 0.6759], ["O", 0.3975, 0.0285, 0.5558], ["O", 0.8777, 0.0673, 0.5198], ["Sr", 0.2582, 0.9441, 0.7066], ["O", 0.3627, 0.7347, 0.3999], ["Sr", 0.5974, 0.0891, 0.4528], ["O", 0.8578, 0.5738, 0.6174], ["Dy", 0.3322, 0.6939, 0.2221], ["O", 0.2471, 0.3441, 0.9462], ["Dy", 0.1059, 0.9873, 0.2002], ["O", 0.9836, 0.6583, 0.2884], ["Sr", 0.8795, 0.7618, 0.6925], ["Dy", 0.7811, 0.0165, 0.6598], ["O", 0.2581, 0.0721, 0.3497], ["O", 0.956, 0.9599, 0.7194], ["Sr", 0.1648, 0.4977, 0.0438], ["O", 0.518, 0.4701, 0.1221], ["O", 0.9864, 0.1339, 0.2055], ["Sr", 0.676, 0.3103, 0.7645], ["O", 0.9838, 0.9298, 0.076], ["Sr", 0.4385, 0.3351, 0.9927], ["Dy", 0.469, 0.3918, 0.5152], ["Sr", 0.3454, 0.8874, 0.9696], ["O", 0.2123, 0.8371, 0.2553], ["O", 0.7339, 0.5999, 0.3791], ["Dy", 0.8986, 0.6165, 0.4488], ["O", 0.3523, 0.5175, 0.6188], ["O", 0.4573, 0.7229, 0.6136], ["Sr", 0.0575, 0.997, 0.5347], ["Dy", 0.641, 0.5605, 0.2232], ["Dy", 0.813, 0.5345, 0.9892], ["Sr", 0.5491, 0.8748, 0.6873], ["O", 0.1255, 0.6206, 0.485], ["Dy", 0.4578, 0.1342, 0.7174], ["O", 0.0136, 0.937, 0.349], ["O", 0.4422, 0.4999, 0.8736], ["Dy", 0.0039, 0.9726, 0.8951], ["O", 0.4834, 0.9759, 0.3214], ["O", 0.6937, 0.9138, 0.5325], ["O", 0.9303, 0.7891, 0.4955], ["O", 0.3906, 0.2715, 0.6226], ["O", 0.6812, 0.6478, 0.0558], ["Sr", 0.019, 0.2047, 0.688], ["Sr", 0.9215, 0.2631, 0.0284], ["Sr", 0.1611, 0.2417, 0.2497], ["O", 0.5463, 0.7165, 0.854], ["O", 0.8325, 0.3953, 0.8813], ["O", 0.8438, 0.3166, 0.6498], ["O", 0.9344, 0.4293, 0.4011], ["O", 0.2043, 0.8496, 0.5313], ["Dy", 0.947, 0.4844, 0.2251], ["Sr", 0.123, 0.4224, 0.4921], ["Dy", 0.8309, 0.9205, 0.4073], ["Sr", 0.9043, 0.7574, 0.1324], ["O", 0.9665, 0.5723, 0.0628], ["O", 0.7483, 0.1636, 0.0652], ["O", 0.7798, 0.441, 0.1624], ["Sr", 0.5576, 0.6975, 0.4344], ["O", 0.3091, 0.3344, 0.4052], ["O", 0.5167, 0.6986, 0.2183], ["O", 0.0545, 0.3693, 0.1517], ["O", 0.0955, 0.2101, 0.4805], ["O", 0.0114, 0.1474, 0.8929], ["Dy", 0.83, 0.0279, 0.1535], ["Dy", 0.2747, 0.1784, 0.5109], ["Dy", 0.4915, 0.616, 0.0034], ["Sr", 0.658, 0.2617, 0.2172], ["O", 0.3421, 0.7028, 0.041], ["O", 0.7527, 0.0929, 0.3087], ["O", 0.7295, 0.8825, 0.7713], ["O", 0.2315, 0.0929, 0.1154], ["O", 0.8403, 0.671, 0.8699], ["O", 0.2733, 0.5244, 0.2087], ["Dy", 0.4957, 0.582, 0.7245], ["Dy", 0.706, 0.7792, 0.9158], ["O", 0.0843, 0.3976, 0.6925], ["Dy", 0.3381, 0.9217, 0.4139], ["Sr", 0.2757, 0.3883, 0.754], ["Sr", 0.9124, 0.2053, 0.3864], ["Sr", 0.7408, 0.4192, 0.5028], ["O", 0.5195, 0.2214, 0.8607], ["Sr", 0.5982, 0.8751, 0.1861], ["O", 0.5081, 0.5065, 0.3685], ["O", 0.4762, 0.9916, 0.0742]]}, "structure_after_r2scan": {"lattice_angstrom": [[11.585, 0.151, 0.026], [0.151, 12.318, -0.233], [0.026, -0.233, 12.302]], "sites_fractional": [["Dy", 0.0938, 0.7754, 0.3811], ["Dy", 0.9065, 0.4646, 0.7457], ["Dy", 0.384, 0.4159, 0.2539], ["Sr", 0.6276, 0.0708, 0.9426], ["Sr", 0.2007, 0.1525, 0.937], ["O", 0.1542, 0.9388, 0.8869], ["O", 0.7837, 0.9186, 0.9462], ["Dy", 0.2844, 0.6765, 0.5442], ["O", 0.6361, 0.2835, 0.4472], ["O", 0.407, 0.9753, 0.8088], ["O", 0.5954, 0.4577, 0.6362], ["O", 0.782, 0.8749, 0.2218], ["O", 0.2327, 0.1547, 0.7086], ["Dy", 0.3996, 0.0919, 0.1993], ["O", 0.4534, 0.2593, 0.1827], ["O", 0.6324, 0.0748, 0.6955], ["O", 0.385, 0.0296, 0.5515], ["O", 0.8559, 0.052, 0.5179], ["Sr", 0.2267, 0.9525, 0.7122], ["O", 0.356, 0.7344, 0.4022], ["Sr", 0.5888, 0.0837, 0.4653], ["O", 0.8964, 0.5638, 0.6055], ["Dy", 0.3413, 0.6985, 0.224], ["O", 0.26, 0.3337, 0.9472], ["Dy", 0.1135, 0.9965, 0.2124], ["O", 0.984, 0.6633, 0.2841], ["Sr", 0.9447, 0.7447, 0.6829], ["Dy", 0.7821, 0.971, 0.6517], ["O", 0.2422, 0.0765, 0.354], ["O", 0.9675, 0.9616, 0.715], ["Sr", 0.1644, 0.4846, 0.0369], ["O", 0.5004, 0.4937, 0.1179], ["O", 0.9811, 0.1378, 0.2351], ["Sr", 0.6702, 0.294, 0.7353], ["O", 0.9912, 0.9443, 0.0865], ["Sr", 0.4564, 0.341, 0.9914], ["Dy", 0.4736, 0.3876, 0.5077], ["Sr", 0.3327, 0.9101, 0.9819], ["O", 0.2183, 0.8434, 0.2602], ["O", 0.7302, 0.6047, 0.3856], ["Dy", 0.9046, 0.6262, 0.4433], ["O", 0.3447, 0.5124, 0.6103], ["O", 0.4508, 0.7198, 0.6169], ["Sr", 0.0505, 0.0073, 0.5201], ["Dy", 0.6337, 0.5585, 0.2325], ["Dy", 0.8073, 0.5289, 0.9932], ["Sr", 0.5412, 0.8638, 0.7004], ["O", 0.1105, 0.6285, 0.4902], ["Dy", 0.4424, 0.1231, 0.7229], ["O", 0.0047, 0.9294, 0.3443], ["O", 0.4311, 0.5062, 0.8673], ["Dy", 0.9747, 0.9782, 0.9034], ["O", 0.4782, 0.9749, 0.314], ["O", 0.669, 0.9003, 0.5092], ["O", 0.92, 0.7961, 0.4931], ["O", 0.4193, 0.2602, 0.6094], ["O", 0.6839, 0.6613, 0.0413], ["Sr", 0.0187, 0.2139, 0.7087], ["Sr", 0.9051, 0.2726, 0.0304], ["Sr", 0.1235, 0.2596, 0.2954], ["O", 0.5552, 0.7104, 0.8403], ["O", 0.8094, 0.3869, 0.8825], ["O", 0.8511, 0.3257, 0.6397], ["O", 0.9465, 0.4263, 0.3896], ["O", 0.1941, 0.8508, 0.5324], ["Dy", 0.9524, 0.4887, 0.2224], ["Sr", 0.0989, 0.4369, 0.5304], ["Dy", 0.816, 0.9183, 0.392], ["Sr", 0.9231, 0.7648, 0.1265], ["O", 0.9679, 0.5702, 0.0613], ["O", 0.745, 0.164, 0.079], ["O", 0.7807, 0.4442, 0.1582], ["Sr", 0.5709, 0.7304, 0.4444], ["O", 0.3093, 0.3311, 0.4049], ["O", 0.5309, 0.7047, 0.2499], ["O", 0.0586, 0.3646, 0.1468], ["O", 0.0866, 0.2149, 0.5068], ["O", 0.9955, 0.1498, 0.9006], ["Dy", 0.8378, 0.0405, 0.1673], ["Dy", 0.276, 0.1829, 0.5151], ["Dy", 0.4986, 0.6232, 0.9901], ["Sr", 0.6571, 0.2647, 0.238], ["O", 0.3819, 0.7409, 0.0577], ["O", 0.7437, 0.089, 0.3179], ["O", 0.7512, 0.8137, 0.7189], ["O", 0.2455, 0.0689, 0.1077], ["O", 0.8589, 0.6279, 0.8485], ["O", 0.262, 0.5413, 0.2052], ["Dy", 0.4894, 0.5795, 0.7181], ["Dy", 0.731, 0.7591, 0.8808], ["O", 0.0818, 0.4064, 0.7292], ["Dy", 0.3325, 0.9245, 0.4092], ["Sr", 0.2888, 0.3762, 0.7602], ["Sr", 0.8702, 0.2143, 0.4302], ["Sr", 0.7486, 0.4411, 0.5047], ["O", 0.518, 0.2211, 0.8514], ["Sr", 0.5886, 0.8625, 0.1655], ["O", 0.5223, 0.4723, 0.3506], ["O", 0.4942, 0.0076, 0.0711]]}, "run_times": ["r²SCAN and HSE06 on the channel's crystal in our DFT code (4 atoms): 11 s on 16 vCPUs (Intel Xeon).", "melt, quench and vibrations of the glass with PET-MAD, 6 runs (99 atoms): 1,717 to 1,892 s each on 4 vCPUs (AMD EPYC).", "r²SCAN relaxation of the glass in our DFT code, 6 runs (99 atoms): 137 to 1,111 s each on 16 vCPUs (AMD EPYC, Intel Xeon).", "levels of the glass in our DFT code, once with HSE06 and twice with dielectric-dependent PBE0, 6 runs (99 atoms): 268 to 713 s each on 16 vCPUs (AMD EPYC, Intel Xeon).", "melt and quench of the insulator on the channel with PET-MAD, 10 runs (276 atoms): 581 to 1,395 s each on 16 vCPUs (AMD EPYC, Intel Xeon).", "r²SCAN relaxation of the stack in our DFT code, 10 runs (366 atoms): 501 to 1,278 s each on 16 vCPUs (AMD EPYC, Intel Xeon)."]}